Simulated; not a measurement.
{"formula": "SrFeTeO6", "space_group": "C2", "property": "lattice thermal conductivity", "of": {"temperature_K": 300}, "method": {"name": "the phonons' Boltzmann equation with three-phonon, four-phonon and isotope scattering but none by spins, and wave-like tunnelling between branches, on forces from r²SCAN+U", "program": "The DFT code, phono3py 4.13 and FourPhonon 1.3, with our own scripts for the force constants", "known_error": "In our test of r²SCAN near 300 K on 44 crystals that are bonded in three dimensions, it lay typically 13% above single crystals' measured values and 50% above polycrystals', and one in ten was off by a factor of 2. None of those was a metal or a magnet, or held hydrogen."}, "notes": ["The crystal is taken as perfectly ordered, and any mixing of its elements on one kind of site, as in a solid solution, would usually lower the conductivity, and greatly if their masses differ widely.", "The conductivity is a mean over directions, for the perfect lattice as it is at 0 K, whether or not that survives to this temperature.", "The force constants were fitted to the forces in 158 randomly displaced supercells, with Born charges found by perturbation theory with PBEsol+U, on the crystal as relaxed in that, with a U of 3.5 eV on Fe.", "The forces are those of the ferromagnetic state that was calculated, at 0 K. Heat that the spins carry is left out, and so is their scattering of phonons. That scattering would lower the lattice's part, above all where the spins are disordered. In our test at 300 K, MnF₂, MnO and MnTe, and NiO and Fe₂O₃ with a U, came out at 0.7 to 1.4 times their measured conductivities, but Cr₂O₃ at 3.4 times.", "The strongest bonds set the cubic forces' share, which says little of a loosely held atom.", "The carriers' medians are weighted by the heat that each mode carries, and that of the free path needn't be the product of the other two. These medians follow whichever modes still carry the heat, so more scattering can raise them.", "Branches are counted from the lowest at each wavevector.", "The phonons' mesh has 1,386 wavevectors, and a listed mode's share of the heat is that of all its equivalent wavevectors together. The modes nearest Γ also stand for the longer waves that the mesh misses, so their shares, and those of the lowest frequencies, depend on the mesh.", "Tunnelling between branches is in the conductivity, and is left out of the shares of the heat and of the medians.", "An element's sites are numbered in the order in which the structure lists them.", "The heat capacity and the diffusivity too are the vibrations' alone.", "Wavevectors q are in the reciprocal axes of the conventional cell. After ≡ comes the shortest equivalent one.", "The values leave out spin–orbit coupling.", "The remaining notes are on the crystal's structure and ground state.", "In our tests on oxides, the gap in r²SCAN with a U missed measured ones by 0.5 eV on average, and was about as often too wide as too narrow.", "r²SCAN+U can choose the wrong magnetic order, or give one to a crystal that really has none."], "caution": "The crystal's structure or ground state is in some doubt; see the notes after the results.", "values": {"conductivity_W_per_m_K": 6.3, "conductivity_by_axis_W_per_m_K": {"a": 7.5, "b": 7.2, "c": 4.2}, "isotopically_pure_conductivity_W_per_m_K": 6.3, "conductivity_in_100_nm_grains_W_per_m_K": 4.5, "conductivity_by_axis_within_one_100_nm_grain_W_per_m_K": {"a": 5.6, "b": 5.1, "c": 2.8}, "frequency_below_which_heat_is_carried_in_100_nm_grains_cm-1": {"50%": 78, "90%": 293}, "percent_of_heat_by_the_lowest_three_branches_in_100_nm_grains": 72, "lattice_thermal_diffusivity_mm2_per_s": 2.8, "isochoric_heat_capacity_MJ_per_m3_K": 2.28, "heat_carriers": {"median_free_path_nm": 25, "median_speed_km_per_s": 2.9, "median_lifetime_ps": 8.7, "percent_of_heat_capacity_that_carries_half_the_heat": 1.8}, "frequency_below_which_heat_is_carried_cm-1": {"50%": 69, "90%": 230}, "percent_of_heat_by_frequency_cm-1": {"0 to 50": 31, "50 to 100": 45, "100 to 150": 9, "150 to 200": 5, "200 to 250": 1, "250 to 300": 3, "300 to 350": 4, "over 350": 3}, "percent_of_heat_by_branch": {"1": 24, "2": 26, "3": 29, "4": 3, "5": 1, "6": 2, "7 to 27": 15}, "modes_that_carry_the_most_heat": [{"branch": 3, "at": "q = (0, 1/7, 0)", "equivalent_wavevectors": 2, "frequency_cm-1": 36, "speed_km_per_s": 6.6, "lifetime_ps": 69, "percent_of_heat": 3.8}, {"branch": 3, "at": "q = (1/11, 0, 0)", "equivalent_wavevectors": 2, "frequency_cm-1": 38, "speed_km_per_s": 6.5, "lifetime_ps": 39, "percent_of_heat": 2.2}, {"branch": 3, "at": "q = (1/11, 1/7, 0)", "equivalent_wavevectors": 4, "frequency_cm-1": 51, "speed_km_per_s": 6.3, "lifetime_ps": 23, "percent_of_heat": 2.1}, {"branch": 3, "at": "q = (0, 0, 1/9)", "equivalent_wavevectors": 2, "frequency_cm-1": 33, "speed_km_per_s": 4.6, "lifetime_ps": 58, "percent_of_heat": 2.1}, {"branch": 2, "at": "q = (0, 1/7, 1/9)", "equivalent_wavevectors": 4, "frequency_cm-1": 28, "speed_km_per_s": 3.5, "lifetime_ps": 34, "percent_of_heat": 1.1}, {"branch": 3, "at": "q = (0, 1/7, 1/9)", "equivalent_wavevectors": 4, "frequency_cm-1": 47, "speed_km_per_s": 5.8, "lifetime_ps": 11, "percent_of_heat": 1.0}, {"branch": 2, "at": "q = (1/11, 0, 1/9)", "equivalent_wavevectors": 2, "frequency_cm-1": 28, "speed_km_per_s": 3.0, "lifetime_ps": 81, "percent_of_heat": 1.0}, {"branch": 1, "at": "q = (1/11, 0, −1/9)", "equivalent_wavevectors": 2, "frequency_cm-1": 27, "speed_km_per_s": 3.0, "lifetime_ps": 76, "percent_of_heat": 0.9}], "heat_capacity_weighted_anharmonic_linewidth_percent_of_frequency": 1.5, "cubic_forces_at_classical_thermal_displacements_percent_of_harmonic": 15, "four_phonon_percent_of_heat_carrying_phonons_scattering": 5, "tunnelling_percent_of_conductivity": 3}, "structure": {"cell": {"a": 5.253, "b": 8.723, "c": 5.397, "beta": 91.58}, "sites": [["Sr", "2a", 0, 0, 0], ["Fe", "2b", 0, 0.6714, 0.5], ["Te", "2b", 0, 0.3326, 0.5], ["O", "4c", 0.1162, 0.507, 0.6988], ["O", "4c", 0.1811, 0.1975, 0.714], ["O", "4c", 0.1918, 0.8162, 0.6903]], "relaxed_in": "r²SCAN+U (U = 2.5 eV on Fe)", "starting_structure": "a calculated one from the Open Quantum Materials Database"}, "ground_state": {"method": "r²SCAN+U", "program": "dft", "energy_above_hull_meV_per_atom": 17, "magnetic_order": "ferromagnetic", "kind_of_order_is_decided_in_this_method": false}, "notes_on_the_results": {"notes": ["The conductivity would be 5% higher without four-phonon scattering, and unchanged in the relaxation-time approximation.", "Our own correction for the longest sound waves, which phono3py's mesh samples poorly, gives 9% of the conductivity.", "The grains' walls are taken to scatter every phonon. The conductivity in grains includes 0.19 W/(m K) of tunnelling, which was calculated again with the walls' scattering added to the modes' widths. The values by axis within one grain include tunnelling.", "Tunnelling isn't calculated again for the mean values without four-phonon scattering and with one isotope of each element, but is held at 0.19 W/(m K).", "By the fitted force constants, the lowest optical mode at Γ is 124 cm⁻¹, moving the atoms mostly along a, with 73% of its kinetic energy on Sr, 12% on Te and 11% on O; and the lowest mode of the waves that double the cell, at q = (1, 0, 1/2) ≡ (0, 1, 1/2), is 30 cm⁻¹, with 36% of its kinetic energy on Sr, 29% on Te, 23% on O (14% on O2) and 12% on Fe. Under 40 cm⁻¹ the fit can be off by tens of cm⁻¹, and can hide a weak instability. A mode can be low because its atoms are heavy, so these shares needn't show which atom is held most loosely.", "A separate calculation of its harmonic spectrum, by frozen waves, found no imaginary mode at its own wavevectors.", "The remaining notes are on the crystal's structure and ground state.", "The magnetic order is undecided, since the lowest states are too close to rank with confidence.", "The gap depends on the order: in r²SCAN+U and on the same k-points, another state, with opposed spins and no net moment, has a gap that is 0.08 eV wider."]}, "run_times": {"this_property": ["Drawing of randomly displaced supercells: 1 s on 4 vCPUs (Intel Xeon).", "r²SCAN+U single point, 162 runs (spin-polarised): from 13 s (27 atoms, 50 k-points) to 3.9 min (45 atoms, 98 k-points) on 16 vCPUs, summing to 2.6 h.", "PBEsol+U single point, 10 runs (9 atoms, spin-polarised): from 11 s (45 k-points, light settings) to 55 s (300 k-points) on 4 vCPUs (Intel Xeon), summing to 4.3 min.", "PBEsol+U search for the lowest filling of the orbitals, 2 runs (9 atoms, 3×3×3 k-mesh, spin-polarised, light settings): 11 to 12 s each on 4 vCPUs (Intel Xeon).", "PBEsol+U relaxation (9 atoms, 144 k-points, spin-polarised, 9 steps): 29 s on 16 vCPUs (Intel Xeon).", "PBEsol+U single point with band energies (9 atoms, 300 k-points, bands at 271 k-points, spin-polarised): 31 s on 16 vCPUs (Intel Xeon).", "PBEsol+U single point with band energies, 2 runs (9 atoms, 300 k-points, spin-polarised): 43 s (bands at 38 k-points) and 70 s (bands at 22 k-points) on 4 vCPUs (Intel Xeon).", "PBEsol+U DFPT permittivity and Born charges with their ground state (9 atoms, 300 k-points, further k-points of its own for the field's response, spin-polarised): 1.7 min on 16 vCPUs (Intel Xeon).", "phono3py and FourPhonon, phonon Boltzmann transport with three-phonon scattering and randomly sampled four-phonon processes, after a fit of force constants to given forces (9 atoms, 1,386 three-phonon q-points): 7.4 min on 16 vCPUs (AMD EPYC).", "Together these used 45 vCPU-hours."]}}